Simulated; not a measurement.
{"formula": "Ba5SrTe6", "space_group": "C2/m", "property": "lattice thermal conductivity", "of": {"temperature_K": 600}, "method": {"name": "the phonons' Boltzmann equation with three-phonon, four-phonon and isotope scattering, and wave-like tunnelling between branches, on forces from r²SCAN+rVV10", "program": "The DFT code, phono3py 4.13 and FourPhonon 1.3, with our own scripts for the force constants", "known_error": "In our test of r²SCAN near 300 K on 44 crystals that are bonded in three dimensions, it lay typically 13% above single crystals' measured values and 50% above polycrystals', and one in ten was off by a factor of 2."}, "notes": ["Ba and Sr are ordered here on sites with like surroundings, over which a real sample may mix them at random. The conductivity is the ordered model's. Scattering by disorder is left out, so the disordered alloy's may be several times lower, above all where it mixes unlike masses.", "The conductivity is a mean over directions, for the perfect lattice as it is at 0 K, whether or not that survives to this temperature.", "The force constants were fitted to the forces in 118 randomly displaced supercells, with Born charges found by perturbation theory with r²SCAN.", "The strongest bonds set the cubic forces' share, which says little of a loosely held atom.", "The carriers' medians are weighted by the heat that each mode carries, and that of the free path needn't be the product of the other two. These medians follow whichever modes still carry the heat, so more scattering can raise them.", "Branches are counted from the lowest at each wavevector.", "The phonons' mesh has 810 wavevectors, and a listed mode's share of the heat is that of all its equivalent wavevectors together. The modes nearest Γ also stand for the longer waves that the mesh misses, so their shares, and those of the lowest frequencies, depend on the mesh. The four-phonon rates are sampled at random, so the lifetime and share of a mode that is scattered mostly that way can be far off.", "Tunnelling between branches is in the conductivity, and is left out of the shares of the heat and of the medians.", "This cell is nearly made up of copies of a smaller one, whose branches it folds together, so tunnelling's share isn't settled. In our test, on structures that a learned potential relaxed and with its forces, practically pure MgO, Si and AlN in cells of 16 to 64 atoms got 11 to 25% less conductivity than in their own cells, and up to 22% of it counted as tunnelling, against under 1%.", "An element's sites are numbered in the order in which the structure lists them.", "Wavevectors q are in the reciprocal axes of the conventional cell. After ≡ comes the shortest equivalent one.", "The values leave out spin–orbit coupling.", "The remaining notes are on the crystal's structure and ground state.", "The gap in r²SCAN+rVV10 is typically 20 to 30% too narrow, by our tests.", "With spin–orbit coupling a gap in r²SCAN+rVV10 is usually too narrow, so it needn't be nearer the real one than the gap without."], "structure": {"cell": {"a": 8.526, "b": 14.764, "c": 8.524, "beta": 109.49}, "sites": [["Ba", "2a", 0, 0, 0], ["Ba", "4g", 0, 0.3319, 0], ["Ba", "4h", 0, 0.1662, 0.5], ["Sr", "2d", 0, 0.5, 0.5], ["Te", "4i", 0.2563, 0, 0.7464], ["Te", "8j", 0.2447, 0.337, 0.7453]], "relaxed_in": "r²SCAN+rVV10", "starting_structure": "a calculated one from the Alexandria database"}, "values": {"conductivity_W_per_m_K": 2.8, "conductivity_by_axis_W_per_m_K": {"a": 2.8, "b": 2.7, "c": 2.8}, "principal_conductivities_W_per_m_K": [2.7, 2.7, 2.9], "isotopically_pure_conductivity_W_per_m_K": 2.8, "conductivity_in_100_nm_grains_W_per_m_K": 2.2, "conductivity_by_axis_within_one_100_nm_grain_W_per_m_K": {"a": 2.3, "b": 2.1, "c": 2.2}, "frequency_below_which_heat_is_carried_in_100_nm_grains_cm-1": {"50%": 49, "90%": 79}, "percent_of_heat_by_the_lowest_three_branches_in_100_nm_grains": 44, "lattice_thermal_diffusivity_mm2_per_s": 2.8, "isochoric_heat_capacity_MJ_per_m3_K": 0.98, "heat_carriers": {"median_free_path_nm": 15, "median_speed_km_per_s": 1.6, "median_lifetime_ps": 8.2, "percent_of_heat_capacity_that_carries_half_the_heat": 5.6}, "frequency_below_which_heat_is_carried_cm-1": {"50%": 44, "90%": 76}, "percent_of_heat_by_frequency_cm-1": {"0 to 10": 4, "10 to 20": 13, "20 to 30": 13, "30 to 40": 14, "40 to 50": 17, "50 to 60": 15, "60 to 70": 10, "70 to 80": 7, "80 to 90": 4, "over 90": 4}, "percent_of_heat_by_branch": {"1": 24, "2": 15, "3": 14, "4": 5, "5": 5, "6": 5, "7 to 36": 32}, "modes_that_carry_the_most_heat": [{"branch": 1, "at": "q = (0, 1/5, 0)", "equivalent_wavevectors": 2, "frequency_cm-1": 7, "speed_km_per_s": 1.6, "lifetime_ps": 410, "percent_of_heat": 1.5}, {"branch": 3, "at": "q = (0, 0, 1/9)", "equivalent_wavevectors": 2, "frequency_cm-1": 14, "speed_km_per_s": 3.1, "lifetime_ps": 85, "percent_of_heat": 1.2}, {"branch": 3, "at": "q = (1/9, 0, 0)", "equivalent_wavevectors": 2, "frequency_cm-1": 14, "speed_km_per_s": 3.1, "lifetime_ps": 84, "percent_of_heat": 1.2}, {"branch": 1, "at": "q = (1/9, 0, −1/9)", "equivalent_wavevectors": 2, "frequency_cm-1": 8, "speed_km_per_s": 1.5, "lifetime_ps": 310, "percent_of_heat": 1.1}, {"branch": 2, "at": "q = (1/9, 0, −1/9)", "equivalent_wavevectors": 2, "frequency_cm-1": 8, "speed_km_per_s": 1.5, "lifetime_ps": 300, "percent_of_heat": 1.1}, {"branch": 1, "at": "q = (1/9, 1/5, 0)", "equivalent_wavevectors": 4, "frequency_cm-1": 10, "speed_km_per_s": 1.7, "lifetime_ps": 150, "percent_of_heat": 1.1}, {"branch": 1, "at": "q = (0, 1/5, 1/9)", "equivalent_wavevectors": 4, "frequency_cm-1": 10, "speed_km_per_s": 1.6, "lifetime_ps": 140, "percent_of_heat": 1.0}, {"branch": 1, "at": "q = (1/9, 1/5, 1/9)", "equivalent_wavevectors": 4, "frequency_cm-1": 13, "speed_km_per_s": 1.5, "lifetime_ps": 140, "percent_of_heat": 0.6}], "heat_capacity_weighted_anharmonic_linewidth_percent_of_frequency": 2.5, "that_linewidth_without_four_phonon_scattering_percent": 1.1, "cubic_forces_at_classical_thermal_displacements_percent_of_harmonic": 29, "four_phonon_percent_of_heat_carrying_phonons_scattering": 22, "tunnelling_percent_of_conductivity": null}, "ground_state": {"method": "r²SCAN+rVV10", "program": "dft", "energy_above_hull_meV_per_atom": 6, "magnetic_order": "none"}, "notes_on_the_results": {"notes": ["The direction of the lowest principal value lies along b.", "The conductivity would be 41% higher without four-phonon scattering, and 1% lower in the relaxation-time approximation.", "Our own correction for the longest sound waves, which phono3py's mesh samples poorly, gives 5% of the conductivity.", "The grains' walls are taken to scatter every phonon. The conductivity in grains includes 0.34 W/(m K) of tunnelling, which was calculated again with the walls' scattering added to the modes' widths. The values by axis within one grain include tunnelling.", "Tunnelling isn't calculated again for the mean values without four-phonon scattering and with one isotope of each element, but is held at 0.34 W/(m K).", "By the fitted force constants, the lowest optical mode at Γ is 58 cm⁻¹, with 50% of its kinetic energy on Te (50% on Te2) and 50% on Ba (25% on Ba2 and 24% on Ba3); and the lowest mode of the waves that double the cell, at the zone-boundary point q = (1, 0, 0) ≡ (0, 1, 0), is 33 cm⁻¹, with 53% of its kinetic energy on Ba (27% on Ba3 and 26% on Ba2) and 47% on Te (47% on Te2). Under 40 cm⁻¹ the fit can be off by tens of cm⁻¹, and can hide a weak instability. A mode can be low because its atoms are heavy, so these shares needn't show which atom is held most loosely.", "A separate calculation of its harmonic spectrum, by frozen waves, found no imaginary mode at its own wavevectors."]}, "run_times": {"this_property": ["Drawing of randomly displaced supercells: 1 s on 4 vCPUs (AMD EPYC).", "r²SCAN+rVV10 single point, 122 runs: from 9 s (48 atoms, 2 k-points) to 50 s (60 atoms, 12 k-points) on 16 vCPUs (AMD EPYC), summing to 35 min.", "r²SCAN DFPT permittivity and Born charges with their ground state (12 atoms, 36 k-points, further k-points of its own for the field's response): 47 s on 16 vCPUs (AMD EPYC).", "phono3py and FourPhonon, phonon Boltzmann transport with three-phonon scattering and randomly sampled four-phonon processes, after a fit of force constants to given forces (12 atoms, 810 three-phonon q-points): 6.2 min on 16 vCPUs (AMD EPYC).", "Together these used 11 vCPU-hours."]}}